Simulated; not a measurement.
{"formula": "Ta9NbSeS3", "space_group": "P4mm", "property": "plasma frequency and Fermi velocity", "method": {"name": "r²SCAN+rVV10", "program": "The DFT code and BoltzTraP2 26.3.1", "known_error": "In our tests on 28 metals, its plasma frequencies missed the measured ones by 13% in the median and were mostly too high, most of all in the magnets Fe and FeSn, at 1.7 and 2.6 times the measured."}, "notes": ["BoltzTraP2 interpolated the bands from 570 irreducible k-points. The sums over the Fermi surface are at 300 K, without spin–orbit coupling. The plasma frequency is Drude's, unscreened. All electrons are taken to have one mean free path λ, which isn't calculated. Correlations that make electrons heavier are left out."], "structure": {"cell": {"a": 3.312, "c": 22.214}, "sites": [["Ta", "1a", 0, 0, 0], ["Ta", "1a", 0, 0, 0.1451], ["Ta", "1a", 0, 0, 0.4105], ["Ta", "1a", 0, 0, 0.5612], ["Ta", "1a", 0, 0, 0.7085], ["Ta", "1b", 0.5, 0.5, 0.0722], ["Ta", "1b", 0.5, 0.5, 0.4886], ["Ta", "1b", 0.5, 0.5, 0.6338], ["Ta", "1b", 0.5, 0.5, 0.9232], ["Nb", "1b", 0.5, 0.5, 0.2246], ["Se", "1b", 0.5, 0.5, 0.764], ["S", "1a", 0, 0, 0.2659], ["S", "1a", 0, 0, 0.8793], ["S", "1b", 0.5, 0.5, 0.3673]], "relaxed_in": "r²SCAN+rVV10", "starting_structure": "a calculated one, made by putting other elements into a structure from the Materials Project or the Crystallography Open Database and relaxing it with the learned potential PET-OMat"}, "values": {"plasma_frequency_eV": 3.18, "rms_fermi_velocity_1e5_m_per_s": 3.86, "resistivity_times_mean_free_path_1e-16_ohm_m2": 21.6, "lowest_plasma_frequency_eV": 1.98, "highest_plasma_frequency_eV": 3.64, "resistivity_times_mean_free_path_along_best_axis_1e-16_ohm_m2": 16.5, "resistivity_times_mean_free_path_along_worst_axis_1e-16_ohm_m2": 54.8}, "ground_state": {"method": "r²SCAN+rVV10", "program": "dft", "energy_above_hull_meV_per_atom": 29, "magnetic_order": "none"}, "notes_on_the_results": {"notes": ["The plasma frequency is 3.64 eV in the ab plane and 1.98 along c, with a root mean square of 3.18. On their own k-mesh, these sums have 0.45 states per eV and atom at the Fermi level.", "The resistivity times λ is 16.5 × 10⁻¹⁶ Ω m² in the ab plane and 54.8 along c, with a harmonic mean of 21.6."]}, "run_times": {"this_property": ["r²SCAN+rVV10 single point with band energies, 7 runs (14 atoms, 196 k-points): from 9 s (bands at 56 k-points) to 65 s (bands at 570 k-points) on 16 vCPUs (AMD EPYC), summing to 4.5 min.", "BoltzTraP2, band interpolation and Boltzmann transport, 4 runs (14 atoms, 13 bands): from 5 s (56 irreducible k-points) to 8 s (570 irreducible k-points) on 4 vCPUs (AMD EPYC), summing to 23 s.", "Together these used 74 vCPU-minutes."]}}